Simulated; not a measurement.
{"subject": "Diffusion of one Na adatom on Fe(100)", "series": ["Adatoms on Fe(100), in which the adatom changes", "Na adatoms on metals' bcc (100) faces, in which the substrate's metal changes"], "method": {"RPBE": "Plane-wave PAW in the DFT code, with a cutoff of 420 eV (the middle of a smooth one), 3 × 3 k-points centred on Γ, Gaussian smearing of 0.15 eV extrapolated to zero, and a dipole correction. Spin is collinear, with a free moment. Each site and saddle is converged to 0.03 eV/Å on DFT's own forces, and each saddle's DFT curvature along its path is negative or nearly zero, unless a doubt says otherwise. Forces had an SCF tolerance of 1e-6 eV an atom, which is looser than the default. Each energy had the default, and the program's search for lower electronic states. In a magnetic slab that search keeps the order of the slab's moments.", "r²SCAN+rVV10": "Converged in the same way at its own lattice constant (-0.2%), with a cutoff of 510 eV. Its points began at RPBE's, and it had no search of its own for other sites or paths.", "search": "The learned potential PET-OMat-S v1.0.0, corrected to this case's 10 RPBE points, proposed the structures. From 5 unlike places it found 2 sites and traced 2 paths between sites, and 4 exchanges with one surface atom, of which DFT followed the lowest if it came within about 0.6 eV of the hops. Every energy here is DFT's, but which sites a saddle joins, and the stability of each point in other directions, rest on that corrected potential. An exchange that DFT didn't follow can still end far below the adatom's lowest site.", "left_out": "The energies have no zero-point or thermal part, and no spin–orbit coupling. The cell is neutral, and the surface has no defects but those named."}, "known_errors": ["Against 87 measured barriers on flat faces, mostly of metals, r²SCAN+rVV10's median error is 26% (0.08 eV), more often too high than too low, which misses our mark of 20%. Between cases that share an adatom or a substrate and differ by over 0.1 eV, it has the right order in 169 of 186 pairs, with a mean error of 47% of the mean difference. The measurements have errors too, and those of different laboratories sometimes differ severalfold. On the 67 that all three have, the median errors are 25% in r²SCAN+rVV10, 26% in PBEsol and 19% in RPBE.", "Against 26 measured adsorption energies of metal atoms, nearly all on metals, r²SCAN+rVV10's median error is 26% (0.53 eV; always guessing the measured median gives 15%), and it binds too strongly in 21. That misses our mark of 10%.", "A harder search from other starts, begun on another potential, was made for 24 random cases of this sort. It changed none of 31 barriers by over 0.03 eV, and 2 more had a value in only one of the searches. Rearranged structures are only met by chance, and it met one over 0.1 eV below the usual search's lowest in 1 of those cases. In one its lowest site was 1.6 eV (20%) higher.", "In 15 random cases on flat metals, two more layers with a finer k-mesh and more vacuum changed barriers by a mean of 0.01 eV (2% of their mean size) and at most 0.03 eV, and adsorption energies by a mean of 0.04 eV (1% or less of their mean size) and at most 0.14 eV. In 1 case the larger cell gave no barrier. In one more the two cells' lowest sites were unlike structures, 2.8 eV apart.", "In 11 random cases on flat metals, a wider cell changed barriers by a mean of 0.01 eV (3% of their mean size) and at most 0.07 eV, and adsorption energies by a mean of 0.04 eV (1% of their mean size) and at most 0.11 eV. In one more the two cells' lowest sites were unlike structures, 1.1 eV apart."], "meanings": "An adsorption energy is from the clean slab and the free atom, and is negative where the atom binds. A barrier for hopping is the highest saddle on the lowest route that was found from the adatom's lowest site to a copy of it, less that site's energy. A structure counts as rearranged, and not as a site, if an atom of the slab has left its place, or if the adatom lies over 2 Å below where it would touch the slab from above (by covalent radii).", "energies_eV": {"barrier for hopping, in the easiest direction": {"RPBE": 0.07, "r²SCAN+rVV10": 0.071}, "adsorption energy": {"RPBE": -1.425, "r²SCAN+rVV10": -1.621}}, "rates_per_second": {"about": "At 25, 100, 250 and 400 °C, for crossing one copy of that saddle from the site that its barrier counts from, by transition-state theory with no tunnelling or recrossing. Every method takes RPBE's prefactors, which treat the adatom alone, on a held slab, as a quantum harmonic oscillator. The prefactors haven't been checked against measurements, and an error of 0.1 eV in a barrier changes a rate 49-fold at 25 °C and 5.6-fold at 400 °C.", "hopping, in the easiest direction": {"prefactor": "1.6e12, 1.6e12, 1.6e12, 1.6e12 (from vibrations of 1.7, 1.7 and 4.3 THz at the site, and 1.7 and 4.6 THz across the saddle)", "RPBE": "1.1e11, 1.9e11, 3.5e11, 4.9e11", "r²SCAN+rVV10": "1.0e11, 1.8e11, 3.4e11, 4.8e11"}}, "routes_in_RPBE": {"barrier for hopping, in the easiest direction": "Routes of this height span the whole plane. On the corrected potential one of them has 1 move, of 2.9 Å, and advances by (-2.9, 0.0) Å."}, "sites_and_saddles_in_RPBE": {"lowest site": {"place": "a fourfold hollow", "nearest_neighbours_A": "2 Fe at 3.18, 2 Fe at 3.19", "height_over_the_clean_slab's_outermost_atom_A": 2.56, "most_displaced_atom_of_the_slab": "Fe, by 0.10 Å", "adatom's_Bader_charge_e": 0.7, "adatom's_Hirshfeld_moment_muB_along_the_top_layer's": -0.06, "change_in_the_work_function_eV": -0.7, "atoms_around_the_adatom_A": "Na 0.00 0.00 0.00; Fe -1.36 -1.36 -2.53; Fe 1.37 -1.36 -2.53; Fe -1.36 1.37 -2.53; Fe 1.37 1.37 -2.53; Fe 0.00 0.01 -4.03"}, "saddle of the hop": {"energy_over_the_lowest_site_eV": 0.07, "place": "a bridge", "nearest_neighbours_A": "2 Fe at 2.98", "height_over_the_clean_slab's_outermost_atom_A": 2.66, "most_displaced_atom_of_the_slab": "Fe, by 0.13 Å", "adatom's_Bader_charge_e": 0.69, "adatom's_Hirshfeld_moment_muB_along_the_top_layer's": -0.08, "change_in_the_work_function_eV": -0.75, "adatom's_rough_share_of_the_motion_along_the_path": 0.99, "atoms_around_the_adatom_A": "Na 0.00 0.00 0.00; Fe -1.34 0.01 -2.66; Fe 1.35 0.01 -2.66; Fe -1.38 -2.73 -2.63; Fe 1.39 -2.73 -2.63; Fe -1.38 2.75 -2.63; Fe 1.40 2.75 -2.63"}}, "clean_surface": {"work_function_eV": {"RPBE": 3.71, "r²SCAN+rVV10": 3.82}, "top_layer's_d_band_centre_from_the_Fermi_level_eV": {"RPBE": {"Fe": -1.15}}, "largest_Hirshfeld_moment_of_an_atom_muB": {"RPBE": 3.12, "r²SCAN+rVV10": 3.29}}, "free_atom": {"moment_muB": {"RPBE": 1.0, "r²SCAN+rVV10": 1.0}}, "run_times": ["r²SCAN+rVV10 relaxation of a bulk metal in the DFT code (1 atoms): 10 s on 8 vCPUs (AMD EPYC).", "r²SCAN+rVV10 relaxation of a clean slab (96 atoms): 678 s on 16 vCPUs (AMD EPYC).", "RPBE relaxation of a bulk metal in the DFT code (1 atoms): 7 s on 8 vCPUs (AMD EPYC).", "RPBE relaxation of a clean slab, 2 runs (96 atoms): 72 to 321 s each on 16 vCPUs (AMD EPYC).", "search for sites and paths on the learned potential PET-OMat-S v1.0.0 (97 atoms): 95 s on 8 vCPUs (Intel Xeon).", "RPBE single points that steer the search in the DFT code, 3 runs (97 atoms): 12 to 21 s each on one H100.", "search for sites and paths on the learned potential PET-OMat-S v1.0.0, corrected to the DFT points so far, 2 runs (97 atoms): 88 to 237 s each on 8 vCPUs (Intel Xeon).", "RPBE points that settle a minimum, and its search for lower states, in the DFT code (97 atoms): 61 s on one H100.", "RPBE points that settle a saddle, and its search for lower states, in the DFT code (97 atoms): 50 s on one H100.", "RPBE single point of a clean slab, with the search for lower states, in the DFT code (96 atoms): 370 s on 16 vCPUs (AMD EPYC).", "RPBE states of a free atom in the DFT code (1 atoms): 10 s on 8 vCPUs (AMD EPYC).", "RPBE single points for the adatom's vibrations in the DFT code, 2 runs (97 atoms): 33 to 34 s each on one H100.", "r²SCAN+rVV10 single point of a clean slab, with the search for lower states, in the DFT code (96 atoms): 722 s on 16 vCPUs (AMD EPYC).", "r²SCAN+rVV10 states of a free atom in the DFT code (1 atoms): 128 s on 8 vCPUs (Intel Xeon).", "r²SCAN+rVV10 points that settle a minimum, and its search for lower states, in the DFT code (97 atoms): 81 s on one H100.", "r²SCAN+rVV10 points that settle a saddle, and its search for lower states, in the DFT code (97 atoms): 75 s on one H100."]}